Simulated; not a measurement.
{"formula": "KNbSe2", "space_group": "P6_3/mmc", "property": "refractive index and optical absorption", "method": {"name": "r²SCAN by independent particles, moved to HSE06's gap, without excitons, local fields, phonons or spin–orbit coupling", "program": "dft", "known_error": "In our tests on 54 crystals with direct gaps over 1.2 eV, it missed the refractive index measured below the gap by 3% on average, while Abbe numbers were about a quarter too high, and absorption near the edge was often only half the measured."}, "notes": ["The onsets share the error of HSE06's gap. In our tests on 150 semiconductors to which it gave 1 to 4 eV, HSE06 missed the measured gap by 0.3 eV on average, and was up to about 1 eV too narrow in ionic ones."], "structure": {"cell": {"a": 3.614, "c": 16.232}, "sites": [["K", "2a", 0, 0, 0], ["Nb", "2b", 0, 0, 0.25], ["Se", "4f", "1/3", "2/3", 0.1501]], "relaxed_in": "r²SCAN", "starting_structure": "a calculated one from the Materials Project"}, "values": {"refractive_index_at_long_wavelengths": 3.31, "electronic_permittivity": 10.9, "refractive_index_at_589_nm": 3.79, "refractive_index_at_589_nm_by_polarisation": {"across c": 4.29, "along c": 2.62}, "birefringence_at_long_wavelengths": 0.844, "birefringence_at_589_nm": 1.669, "abbe_number": null, "onset_of_direct_absorption_at_1_per_μm_eV": 1.37, "onset_above_band_gap_eV": 0.18, "onset_of_direct_absorption_at_10_per_μm_eV": 1.41, "direct_absorption_at_589_nm_per_μm": 30, "efficiency_of_an_ideal_solar_cell_0.5_μm_thick_by_direct_absorption_percent": 28.1}, "ground_state": {"method": "r²SCAN", "program": "dft", "energy_above_hull_meV_per_atom": 28, "magnetic_order": "none"}, "notes_on_the_results": {"notes": ["Every transition is moved up by 0.18 eV, which makes the least direct gap 1.37 eV, as in HSE06. The band gap in HSE06 is 1.19 eV, and without phonons nothing is absorbed between the two.", "The transition across r²SCAN's least direct gap, at K, is allowed: its Kane energy 2|p|²/m is 2.29 eV, as a mean over polarisations (3.4 across c and 0.00 along c). Several states lie at each end, and the Kane energy is summed over those at one end.", "Some polarisation reaches 1 per μm at 1.37 eV, and at 1.82 eV all of them do, a spread of 0.45 eV. By axis, it is first reached at 1.37 eV across c and 1.82 eV along c.", "Up to 8 eV, the mean ε₂, smoothed by 0.1 eV, has peaks of 14 at 2.4 eV, 12 at 4.5 eV and 7.2 at 7.0 eV.", "Light of 589 nm lies above the direct gap, so the index there is the real part of a complex one, which we haven't tested and which can change fast with the wavelength. The mean index doesn't rise from 656 nm to 486, where it is 4.07 and 2.86, so it has no Abbe number.", "Sunlight (AM1.5G) offers 40.2 mA/cm² above the band gap of 1.19 eV, of which a film 500 nm thick on a mirror, with no reflection at its front, absorbs 34.0 by direct transitions. With only the radiative loss of a perfect absorber with that gap, a film's efficiency would be 28.1%.", "The remaining notes are on the crystal's structure and ground state.", "At its size, the gap in r²SCAN is typically 20 to 40% too narrow, by our tests, and can be under half the real one."]}, "run_times": {"this_property": ["HSE06 single point with band energies (8 atoms, 128 k-points, bands at 4 k-points): 29 s on 16 vCPUs (AMD EPYC).", "HSE06 single point (8 atoms, 128 k-points): 46 s on 16 vCPUs (AMD EPYC).", "r²SCAN single point with independent-particle optics (8 atoms, 300 k-points, 99 bands, k·p interpolation between the k-points): 71 s on 4 vCPUs (Intel Xeon).", "r²SCAN single point with independent-particle optics (8 atoms, 300 k-points, 1 k-point for the optics, 23 empty bands): 17 s on 4 vCPUs (Intel Xeon).", "Together these used 26 vCPU-minutes."]}}